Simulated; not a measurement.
{"title": "Selective deposition: binding and first reactions of pyridine on amorphous WO₃ with 4.1 OH per nm² (a model of tungsten's native oxide)", "notation": "A star marks what is bound to the surface. py is pyridine.", "series": [{"series": "Selective deposition: pyridine on each surface", "what_changes": "the surface"}, {"series": "Selective deposition: each inhibitor on amorphous WO₃ with 4.1 OH per nm² (a model of tungsten's native oxide)", "what_changes": "the inhibitor"}], "method": {"slab": "The slab is a free film of fixed area, which a learned potential quenched from the melt, gave three split water molecules on top, and annealed. r²SCAN+rVV10 then relaxed it, and found no lower form in three anneals of 2 ps from 700 K. Its lower part is held, and its back is bare. For this record DFT relaxed all but the 41 held atoms of the slab's 105 (W₂₄H₆O₇₅), in a periodic cell of 13.00 by 13.00 Å at 120° (1.46 nm²) that is 30 Å high.", "dft": "Plane-wave PAW DFT, with a cutoff of 540 eV (around which the plane waves fade out), the Γ point alone, Gaussian smearing of 0.01 eV and a dipole correction. Each gas is one molecule in a box, at the same cutoff. Structures were converged on r²SCAN+rVV10's own forces, to 0.03 eV/Å unless a doubt says otherwise, by our optimiser, in which a learned potential only chooses the next point. Each energy is then a single point with a search for lower electronic states, magnetic ones included. The values in HSE06-D3(BJ), optB88-vdW, rev-vdW-DF2 and ωB97M-V are such single points on r²SCAN+rVV10's structures, and not those methods' own minima or saddles.", "search_for_poses": "Poses of the whole molecule were proposed by the learned potential PET-MAD-S 1.6.0 and another learned potential, from 240 starts and by brief heating. DFT relaxed 6 of the lowest. The bound state is the lowest that stayed whole, of those and of the reactions' own starts, and a lower one may exist.", "search_for_reactions": "The sorts of reaction were chosen by rule, from the molecule's groups and the face's sites. Each was searched with the potential PET-MAD (PET-MAD-S 1.6, learned from r²SCAN without spin), with D3(BJ) added, from many docked starts at a few sites of each kind and from the lowest poses, by climbing from half-made bonds and by driving them. A second search with a learned potential proposed further paths. DFT followed the likeliest paths of the likeliest sorts, going by their tops and by how firmly their products are held. A product is its own path's, and a lower one may lie at another site. A saddle has a negative curvature in DFT, and was followed down on both sides. No barrier was searched for between the gas, the bound state and a path's own start. A lower path, or another reaction altogether, may exist.", "warnings": "The optimiser's points go through the program's interface for dynamics, which can warn of a trajectory's energy whenever the search jumps to an unrelated structure. A real change of electronic state at a given structure shows against its single point, and is then listed as a doubt.", "states": "All of these are r²SCAN+rVV10's, unless a key names another method. An atom's number is its place in the cell, and a bonded neighbour is any atom within about 1.3 times the sum of the covalent radii, which at a saddle can be a mere contact. Energies count from the surface before the step, with any arriving gas far away. An imaginary wavenumber is from DFT's curvature along a direction that the optimiser's model gave, so its size is a lower limit. A slab's gap and edges are those of the whole thin slab at its k-points, surface states and underside included, so they aren't the material's own. Where a molecule has no bound empty level, its LUMO is a state of its box. The dipole is the whole cell's, and is positive where its positive end is on top. Positions are those of the molecule and the atoms that hold it, with the vacuum along +z."}, "known_errors": ["This method's transition states missed our check against measurements: r²SCAN+rVV10 put 18 of 19, mostly of small molecules on silicon and metals, lower against the gas than experiments do, and was off by 0.38 eV on average (76% of their mean size, or 3.7 decades in a rate at 250 °C), and rev-vdW-DF2 by 0.30 eV (59%). A second check judged r²SCAN+rVV10's mean errors by pass marks that we fixed beforehand. Its measurements are mostly of small molecules, and its desorptions mostly of weakly bound ones, near 200 K. The 55 free-energy barriers to desorption from metals were 22% off, mostly too high, which passes, but is no better than guessing one value for all (rev-vdW-DF2 was 30% off, mostly too low, and misses). Without Au and Ag r²SCAN+rVV10's error is 32%, which would miss. The 31 on bare oxides and graphite were 18% off, which passes (rev-vdW-DF2 was 29% off, and misses). The 20 prefactors of desorption were 1.5 decades off, mostly too high, which only just passes, but is no better than guessing one value for all. The 16 free-energy barriers to a first reaction on metals were 26% off, mostly too low, which misses (rev-vdW-DF2 was 26% off, mostly too low, and misses). The 14 free-energy barriers to a layer's decomposition on metals were 51% off, mostly too high, which misses, and is no better than guessing one value for all (rev-vdW-DF2 was 50% off, and misses). The worst was four times too high, in a perfect layer that left its fragments no free site, and 3 more layers gave no value. The 10 chances that a precursor reacts at a collision were 4.2 decades off, too high in 8, which misses, and is no better than guessing one value for all (rev-vdW-DF2 was 4.0 decades off, too high in 8, and misses). About half of those references are our estimates from the dose that saturates a face, whereas the calculation is for its best site. The 12 chances that H₂ or CH₄ reacts at a collision with a metal were 1.6 decades off, too high in 12, which passes (rev-vdW-DF2 was 1.0 decades off, too high in 10, and passes). The 43 full layers' densities were 27% off, which misses. On metals the outcome was right for 42 of 43 molecules that react on heating, and 18 of 27 that leave whole, which misses. Another 5 of its slowest cases hadn't ended. No rate was checked for a precursor of Mo, Ru or Hf, on a native oxide, or for any precursor on a layer.", "In r²SCAN+rVV10, 39 bound states moved by 0.02 eV on average (1% of the binding), and by 0.2 eV at most. The tops of 34 fastest reactions moved by 0.11 eV (11% of the barrier): four were lower by 0.1 to 0.5 eV, and three were higher, the worst by 0.8 and 1.2 eV. Once a slower reaction's top fell by 0.5 eV, which made it the fastest. Both searches share their potentials and their rules for sites, so they can miss the same path.", "Outside the rates, energies are electronic ones, extrapolated to no smearing, with no zero-point, thermal or entropy terms and no spin–orbit coupling. They hold for this slab and coverage, and the slab's size wasn't varied for this case.", "The face is one ideal slab, without steps, defects or impurities other than any that its description names, and it carries one such molecule in each cell.", "These are calculated steps on ideal slabs, and no forecast of whether or where a film grows, even where the methods agree. A rule that we built on such steps called 22 of 50 published cases of selective deposition rightly (44%), where always saying “no selectivity” gets 25."], "doubts": ["This is one patch of 1.5 nm² of one glass, whose sites differ from each other and from other patches'. All of its W is W(VI), where a real native oxide has lower oxides and the metal beneath it, which can take or give electrons.", "Some of these results are doubtful; see the notes after them."], "binding": {"value": {"quantity": "adsorption energy, which is negative where it binds. With its sign turned it's the barrier to desorption, if none lies in the way of adsorption", "eV": {"r²SCAN+rVV10": -1.22, "HSE06-D3(BJ)": -1.22, "optB88-vdW": -1.28, "rev-vdW-DF2": -1.1, "ωB97M-V": -1.17}, "agreement": "The slab's 5 methods with dispersion agree on the sign, and span 0.18 eV, or 15% of r²SCAN+rVV10's value."}, "relaxed_poses_above_the_lowest_in_r²SCAN+rVV10_eV": "0.00 (it reacted), 0.00 (it reacted), 0.02 (it reacted), 0.11 (it reacted), 0.17, 0.38. These are the relaxations' own energies, before any search for a lower magnetic state.", "held_by": "1 bond between its N and the face's W", "shortest_distances_Å": {"its N to the face's W": 2.36}, "states": {"the surface alone": {"bonded_neighbours_Å": {"W29": "O74 1.69, O63 1.78, O26 1.82, O18 1.84"}, "bader_charges_e": {"W29": 2.98}, "gap_eV": {"r²SCAN+rVV10": 2.83, "HSE06-D3(BJ)": 3.83}, "band_edges_from_the_vacuum_eV": {"r²SCAN+rVV10": {"highest_filled": -8.19, "lowest_empty": -5.36}, "HSE06-D3(BJ)": {"highest_filled": -8.97, "lowest_empty": -5.14}}, "dipole_e_Å": 0.36}, "the free molecule": {"bonded_neighbours_Å": {"C108": "H114 1.09, N109 1.33, C107 1.39", "N109": "C108 1.33, C110 1.33"}, "bader_charges_e": {"C108": 0.58, "N109": -1.24}, "homo_lumo_gap_eV": {"r²SCAN+rVV10": 4.56, "HSE06-D3(BJ)": 5.78}}, "the bound molecule": {"bonded_neighbours_Å": {"W29": "O74 1.70, O63 1.82, O18 1.85, O26 1.85, N109 2.36", "C108": "H114 1.08, N109 1.34, C107 1.38", "N109": "C110 1.34, C108 1.34, W29 2.36"}, "bader_charges_e": {"W29": 3.0, "C108": 0.55, "N109": -1.33, "sum over the atoms from the gas": 0.14}, "gap_eV": {"r²SCAN+rVV10": 2.7, "HSE06-D3(BJ)": 3.34}, "dipole_e_Å": 0.95}}, "vibrations": {"method": "r²SCAN+rVV10, harmonic, with imaginary wavenumbers written as negative", "moving_atoms": "C5H5N", "zero_point_energy_less_the_reactants_eV": 0.07, "wavenumbers_per_cm": [3218, 3208, 3205, 3191, 3174, 1645, 1611, 1522, 1478, 1390, 1319, 1247, 1179, 1105, 1094, 1063, 1038, 1027, 1010, 977, 894, 779, 716, 666, 648, 454, 397, 210, 184, 153, 98, 56, 35]}, "positions_Å": "O18 -6.33 10.40 16.13; O26 -3.54 10.75 14.58; W29 -4.61 9.80 15.75; O63 -4.86 8.33 14.71; O74 -3.84 9.06 17.07; C106 -3.38 13.70 18.85; C107 -4.57 13.00 19.01; C108 -4.89 12.00 18.11; N109 -4.09 11.68 17.08; C110 -2.94 12.34 16.93; C111 -2.54 13.35 17.80; H112 -3.10 14.49 19.53; H113 -5.25 13.23 19.81; H114 -5.80 11.44 18.21; H115 -2.32 12.05 16.10; H116 -1.60 13.84 17.63"}, "notes_on_the_binding": ["HSE06-D3(BJ)'s values are less sure, since the program warned of the surface alone and the bound molecule (dispersion reference change)."], "reactions": [{"sort": "a reaction in which the face's O–H bond parts", "equation": "pyridine → C₅H₅N(H)*, with what it took from the face in brackets", "reacting_bonds": {"where_the_path's_search_began": "as in a pose that reacted while it was relaxed", "bonds_to_form": ["N109–H102"], "bonds_to_break": ["O56–H102"]}, "outcome": "No barrier was found along this path. DFT followed it downhill to the reacted state. It starts 0.34 eV below the reactants apart, with the gas's nearest atom 2.6 Å from one of the surface's.", "values": [{"quantity": "reaction energy with all the products on the surface, from the reactants apart", "eV": {"r²SCAN+rVV10": -1.39, "HSE06-D3(BJ)": -1.48, "optB88-vdW": -1.47, "rev-vdW-DF2": -1.32, "ωB97M-V": -1.41}, "agreement": "The slab's 5 methods with dispersion agree on the sign, and span 0.16 eV, or 12% of r²SCAN+rVV10's value."}], "notes": ["HSE06-D3(BJ)'s values are less sure, since the program warned of the surface before the step and the path's end (dispersion reference change)."], "states": [{"state": "the path's start", "is": "no minimum, but the point from which DFT's free relaxation began, as the potential's search placed it", "energy_eV": -0.34, "lengths_Å": {"N109–H102": 3.33, "O56–H102": 0.97}}, {"state": "the path's end", "is": "a minimum", "energy_eV": -1.39, "lengths_Å": {"N109–H102": 1.04, "O56–H102": 1.71}, "bonded_neighbours_Å": {"O56": "W73 1.74", "H102": "N109 1.04", "N109": "H102 1.04, C108 1.34, C110 1.34"}, "bader_charges_e": {"O56": -0.97, "H102": 0.55, "N109": -1.34, "sum over the atoms from the gas": 0.37}, "gap_eV": {"r²SCAN+rVV10": 2.87, "HSE06-D3(BJ)": 3.87}, "dipole_e_Å": 1.57}], "positions_Å": {"the path's end": "O56 9.91 3.67 16.58; W73 10.09 3.68 14.85; H102 9.25 5.03 17.38; C106 10.08 8.15 19.27; C107 8.77 7.70 19.25; C108 8.47 6.56 18.53; N109 9.45 5.91 17.89; C110 10.72 6.32 17.90; C111 11.07 7.46 18.59; H112 10.33 9.07 19.80; H113 7.98 8.24 19.75; H114 7.48 6.15 18.42; H115 11.42 5.70 17.35; H116 12.10 7.80 18.56"}}, {"sort": "scission of one of its C–H bonds", "equation": "pyridine → C₅H₄N* + H*, by C–H scission", "reacting_bonds": {"where_the_path's_search_began": "at a C bonded to one C, one H and one N, with the molecule's H brought to an O atom bonded to two W, and its C to a W atom bonded to four O, across the bond between those", "bonds_to_form": ["H114–O18", "C108–W29"], "bonds_to_break": ["C108–H114"], "bonds_free_to_break_or_stay": ["O18–W29"]}, "outcome": "One saddle was found on the path.", "doubts": ["Some of these results are doubtful; see the notes after them."], "values": [{"quantity": "barrier, from the bound molecule to the highest saddle", "eV": {"r²SCAN+rVV10": 2.72, "HSE06-D3(BJ)": 2.76, "optB88-vdW": 2.66, "rev-vdW-DF2": 2.58, "ωB97M-V": 2.94}, "agreement": "The slab's 5 methods with dispersion span 0.36 eV, or 13% of r²SCAN+rVV10's value."}, {"quantity": "energy of the highest saddle, from the reactants apart", "eV": {"r²SCAN+rVV10": 1.5, "HSE06-D3(BJ)": 1.53, "optB88-vdW": 1.39, "rev-vdW-DF2": 1.48, "ωB97M-V": 1.77}, "agreement": "The slab's 5 methods with dispersion agree on the sign, and span 0.38 eV, or 25% of r²SCAN+rVV10's value."}, {"quantity": "reaction energy with all the products on the surface, from the reactants apart", "eV": {"r²SCAN+rVV10": 0.41, "HSE06-D3(BJ)": 0.41, "optB88-vdW": 0.35, "rev-vdW-DF2": 0.47, "ωB97M-V": 0.37}, "agreement": "The slab's 5 methods with dispersion agree on the sign, and span 0.12 eV, or 29% of r²SCAN+rVV10's value."}], "notes": ["HSE06-D3(BJ)'s values are less sure, since the program warned of the surface before the step, the path's start, the saddle and the path's end (dispersion reference change)."], "states": [{"state": "the saddle", "is": "a saddle", "energy_eV": 1.5, "lengths_Å": {"H114–O18": 1.16, "C108–W29": 2.45, "C108–H114": 1.46, "O18–W29": 2.11}, "angles_deg": {"C108–H114–O18": 144, "W29–O18–H114": 78, "H114–C108–W29": 62, "O18–W29–C108": 66}, "imaginary_wavenumber_per_cm": 1126, "bonded_neighbours_Å": {"O18": "H114 1.16, W17 1.99, W29 2.11", "W29": "O74 1.70, O63 1.82, O26 1.83, O18 2.11, N109 2.19, C108 2.45", "C108": "N109 1.33, C107 1.39, W29 2.45", "H114": "O18 1.16"}, "bader_charges_e": {"O18": -1.19, "W29": 2.94, "C108": 0.23, "H114": 0.48, "sum over the atoms from the gas": 0.2}, "gap_eV": {"r²SCAN+rVV10": 2.26, "HSE06-D3(BJ)": 3.11}, "dipole_e_Å": 1.19, "other_bonds_since_the_reactants": "W29–N109 formed"}, {"state": "the path's end", "is": "a minimum", "energy_eV": 0.41, "lengths_Å": {"H114–O18": 0.97, "C108–W29": 2.1, "C108–H114": 3.08, "O18–W29": 2.36}, "bonded_neighbours_Å": {"O18": "H114 0.97, W17 2.05, W29 2.36", "W29": "O74 1.71, O63 1.81, O26 1.87, O18 2.36, C108 2.10, N109 2.17", "C108": "N109 1.33, C107 1.39, W29 2.10", "H114": "O18 0.97"}, "bader_charges_e": {"O18": -1.24, "W29": 2.88, "C108": 0.26, "H114": 0.62, "sum over the atoms from the gas": 0.37}, "gap_eV": {"r²SCAN+rVV10": 2.68, "HSE06-D3(BJ)": 3.61}, "dipole_e_Å": 1.36, "other_bonds_since_the_reactants": "W29–N109 formed"}], "notes_on_the_results": {"doubts": ["Another proposed path, which might be lower, came to nothing in DFT. The path has a hump, at which no saddle was found."]}}], "rates": {"about": "Rates are by transition-state theory, from each named method's energies on r²SCAN+rVV10's structures, with a value for each temperature. The spread is the range of the methods' logarithms. rev-vdW-DF2 and optB88-vdW are close kin, so their agreement shows little. Gases are ideal, with their translation, rigid rotation, symmetry number and spin. Calculated vibrations are r²SCAN+rVV10's harmonic ones, of the whole molecule and of the surface's light atoms that it engages. A small imaginary one counts as real, and any under 50 cm⁻¹ is raised to that. Estimated vibrations come from a rule of ours, which turns a gas's rigid motions into soft vibrations and is fitted to calculated ones, so their prefactors are only typical ones. On 919 calculated states, most of them outside that fit, it misses the free energy's thermal part by 12% on average (about 13-fold in a rate at 280 °C), and by far more with bulky ligands, so it's shifted to match a like calculated state where there is one. Every site is taken to cover 0.2 nm², to match the calculated one, to ignore its neighbours and to trap each molecule that strikes it while it's empty. Desorption follows from that by detailed balance. “At once” marks a constant over kT/h, about 10¹³ s⁻¹, where this theory fails and no spread is given. A reaction's rate is how fast an unreacted site is converted for good, if that were its only reaction. A product can fall back until its by-product leaves, or until a further step uses it up, which is assumed to take a second. Only the time that a site spends unreacted is counted, so a rate can exceed that step's. A reaction with no barrier, whose product lies below the bound molecule, is taken straight from the gas, with no wait as that molecule, so its rate is an upper limit. The rate includes the wait for a molecule, so it can't exceed the collisions, and methods that all reach that limit may still differ on the barrier. Tunnelling, other conformers and a weakly bound molecule's free gliding are left out, so the spread isn't the whole error. These are single steps on an ideal face, and not rates of growth.", "celsius": [150, 250, 350, 450], "gas_pressure_Pa": 10, "log10_collisions_with_a_site_per_second": [4.5, 4.4, 4.4, 4.3], "the_whole_molecule": {"vibrations": "calculated", "entropy_of_adsorption_J_per_mol_K_at_250_C_and_1_bar": -175, "desorption": {"log10_prefactor_per_second_at_250_C": 17.3, "arrhenius_activation_energy_eV_at_250_C": {"r²SCAN+rVV10": 1.08, "rev-vdW-DF2": 0.96, "optB88-vdW": 1.14, "HSE06-D3(BJ)": 1.08, "ωB97M-V": 1.03}, "log10_rate_constant_per_second": {"r²SCAN+rVV10": [4.4, 6.9, 8.6, 9.7], "rev-vdW-DF2": [5.8, 8.0, 9.5, 10.6], "optB88-vdW": [3.7, 6.3, 8.1, 9.3], "HSE06-D3(BJ)": [4.4, 6.9, 8.5, 9.7], "ωB97M-V": [5.1, 7.4, 9.0, 10.1], "spread": [2.1, 1.7, 1.4, 1.3]}}, "log10_share_of_sites_taken_if_it_did_not_react": {"r²SCAN+rVV10": [-0.3, -2.5, -4.2, -5.4], "rev-vdW-DF2": [-1.4, -3.6, -5.1, -6.2], "optB88-vdW": [-0.1, -1.9, -3.7, -5.0], "HSE06-D3(BJ)": [-0.3, -2.5, -4.2, -5.4], "ωB97M-V": [-0.7, -3.0, -4.6, -5.8], "spread": [1.3, 1.7, 1.4, 1.2]}}, "reactions": [{"equation": "pyridine → C₅H₅N(H)*, with what it took from the face in brackets", "note": "No barrier was found on the path to its product. By r²SCAN+rVV10 at 150 °C its product mostly falls back, so its rate rests on the assumed further step, and would be higher if that is quicker.", "vibrations": "calculated", "log10_rate_of_first_reaching_its_product_per_site_per_second": {"r²SCAN+rVV10": [4.5, 4.4, 4.4, 4.3], "rev-vdW-DF2": [4.5, 4.4, 4.4, 4.3], "optB88-vdW": [4.5, 4.4, 4.4, 4.3], "HSE06-D3(BJ)": [4.5, 4.4, 4.4, 4.3], "ωB97M-V": [4.5, 4.4, 4.4, 4.3], "spread": [0.0, 0.0, 0.0, 0.0]}, "log10_rate_per_site_per_second_if_it_were_the_only_reaction": {"r²SCAN+rVV10": [2.4, -0.5, -2.4, -3.8], "rev-vdW-DF2": [1.5, -1.2, -3.0, -4.3], "optB88-vdW": [3.3, 0.3, -1.7, -3.2], "HSE06-D3(BJ)": [3.4, 0.4, -1.6, -3.1], "ωB97M-V": [2.7, -0.2, -2.2, -3.6], "spread": [1.9, 1.6, 1.4, 1.2]}}, {"equation": "pyridine → C₅H₄N* + H*, by C–H scission", "note": "By r²SCAN+rVV10 at 250 °C its product mostly falls back, so its rate rests on the assumed further step, and would be higher if that is quicker.", "vibrations": "calculated and estimated", "over_its_transition_state_from_the_bound_molecule": {"log10_prefactor_per_second_at_250_C": 13.8, "log10_rate_constant_per_second": {"r²SCAN+rVV10": [-18.8, -12.5, -8.3, -5.2], "rev-vdW-DF2": [-17.1, -11.2, -7.2, -4.3], "optB88-vdW": [-18.1, -12.0, -7.9, -4.9], "HSE06-D3(BJ)": [-19.2, -12.9, -8.6, -5.5], "ωB97M-V": [-21.5, -14.7, -10.1, -6.8], "spread": [4.4, 3.5, 2.9, 2.5]}}, "log10_rate_per_site_per_second_if_it_were_the_only_reaction": {"r²SCAN+rVV10": [-19.5, -17.8, -16.9, -16.3], "rev-vdW-DF2": [-19.8, -18.4, -17.4, -16.7], "optB88-vdW": [-19.2, -17.2, -16.4, -15.9], "HSE06-D3(BJ)": [-19.8, -17.8, -16.9, -16.3], "ωB97M-V": [-22.1, -17.9, -16.6, -16.0], "spread": [2.9, 1.2, 1.0, 0.8]}}]}, "notes_on_the_results": {"doubts": ["D3's coefficients for W switch near these structures, by a step of about 0.13 eV for each such atom, so HSE06-D3(BJ)'s values are less sure."]}, "run_times": ["placing of the adsorbate's starts, by geometry alone: 4 s on 4 vCPUs (AMD EPYC).", "relaxations with a learned potential, and not DFT, 2 runs (116 atoms): 3 to 48 s each on one shared H100.", "anneals by molecular dynamics, and relaxations with a learned potential, and not DFT, 3 runs (116 atoms): 11 to 53 s each on one shared H100.", "search for poses with the learned potential PET-MAD-S 1.6.0 and D3 (116 atoms): 1,829 s on 16 vCPUs (AMD EPYC).", "r²SCAN+rVV10 relaxation, with the learned potential PET-MAD choosing the steps, 11 runs (105 to 116 atoms): 40 to 837 s each on 16 vCPUs (AMD EPYC, Intel Xeon).", "r²SCAN+rVV10 single point, with a search for lower electronic states, 11 runs (105 to 116 atoms): 77 to 304 s each on 16 vCPUs (AMD EPYC, Intel Xeon).", "r²SCAN+rVV10 relaxation of a molecule in the DFT code, with the learned potential PET-MAD choosing the steps (11 atoms): 21 s on 8 vCPUs (AMD EPYC).", "r²SCAN+rVV10 single point of a molecule in the DFT code, with a search for lower electronic states (11 atoms): 37 s on 8 vCPUs (AMD EPYC).", "search for the step's paths with the learned potential PET-MAD and D3(BJ) (116 atoms): 4,238 s on 16 vCPUs (AMD EPYC).", "first guesses at the step's saddles with the learned potential PET-MAD and D3(BJ) (116 atoms): 483 s on 16 vCPUs (AMD EPYC).", "searches for saddles and their ends with a learned potential, and not DFT, 3 runs (116 atoms): 42 to 139 s each on one shared H100.", "turning groups about their bonds, with no energies: 3 s on 4 vCPUs (AMD EPYC).", "checks of the proposed structures with the learned potential PET-MAD and D3(BJ) (116 atoms): 385 s on 8 vCPUs (AMD EPYC).", "r²SCAN+rVV10 search for saddles and their ends in the DFT code, with the learned potential PET-MAD choosing the steps (116 atoms): 7,928 s on 16 vCPUs (AMD EPYC).", "rev-vdW-DF2 single point of a molecule in the DFT code, with a search for lower electronic states (11 atoms): 18 s on 8 vCPUs (AMD EPYC).", "optB88-vdW single point of a molecule in the DFT code, with a search for lower electronic states (11 atoms): 22 s on 8 vCPUs (AMD EPYC).", "HSE06-D3(BJ) single point of a molecule in the DFT code, with a search for lower electronic states (11 atoms): 22 s on 8 vCPUs (AMD EPYC).", "ωB97M-V single point of a molecule in the DFT code, with a search for lower electronic states (11 atoms): 49 s on 8 vCPUs (AMD EPYC).", "rev-vdW-DF2 single point, with a search for lower electronic states, 3 runs (105 to 116 atoms): 42 to 50 s each on 16 vCPUs (AMD EPYC).", "optB88-vdW single point, with a search for lower electronic states, 3 runs (105 to 116 atoms): 45 to 69 s each on 16 vCPUs (AMD EPYC, Intel Xeon).", "HSE06-D3(BJ) single point, with a search for lower electronic states (105 atoms): 18 s on one H200.", "ωB97M-V single point, with a search for lower electronic states (105 atoms): 41 s on one H200.", "rev-vdW-DF2 single points on 3 structures in the DFT code, with a search for lower electronic states (116 atoms): 202 s on 16 vCPUs (AMD EPYC).", "optB88-vdW single points on 3 structures in the DFT code, with a search for lower electronic states (116 atoms): 213 s on 16 vCPUs (AMD EPYC).", "HSE06-D3(BJ) single points on 3 structures in the DFT code, with a search for lower electronic states (116 atoms): 48 s on one H200.", "ωB97M-V single points on 3 structures in the DFT code, with a search for lower electronic states (116 atoms): 148 s on one H200.", "r²SCAN+rVV10 search for saddles and their ends in the DFT code, with the learned potential PET-MAD choosing the steps (116 atoms): 363 s on 32 vCPUs (Intel Xeon).", "HSE06-D3(BJ) single point, with a search for lower electronic states (116 atoms): 569 s on 16 vCPUs (Intel Xeon).", "ωB97M-V single point, with a search for lower electronic states, 2 runs (116 atoms): 49 to 51 s each on one H100.", "r²SCAN+rVV10 force constants by finite differences in the DFT code, 3 runs (105 to 116 atoms): 133 to 1,603 s each on 16 vCPUs (AMD EPYC, Intel Xeon).", "r²SCAN+rVV10 force constants by finite differences in the DFT code (11 atoms): 182 s on 8 vCPUs (AMD EPYC).", "HSE06-D3(BJ) single point, with a search for lower electronic states (116 atoms): 21 s on one H100."]}